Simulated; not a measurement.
{"formula": "Zr2InC", "space_group": "P6_3/mmc", "property": "relaxed structure and ground state", "method": {"name": "r²SCAN+rVV10", "program": "dft", "in_general": "The crystal is relaxed with density functional theory in a plane-wave PAW code, using r²SCAN+rVV10, with spin. That is r²SCAN, a meta-GGA functional, with the nonlocal rVV10 term for dispersion forces. DFT starts from a learned potential's guess (PET-MAD or PET-OMat) where that lies near the starting structure, and from the starting structure too where the guess goes far. A few collinear magnetic orders are tried wherever a moment survives, and the relaxation keeps the starting symmetry unless such an order lowers it. All this is at 0 K, for perfectly ordered crystals, without zero-point energy, spin–orbit coupling or a Hubbard U."}, "values": {"volume_Å3_per_atom": 18.24, "density_g_per_cm3": 7.04, "formation_energy_eV_per_atom": -0.849, "cohesive_energy_eV_per_atom": 6.43, "band_gap_eV": 0.0, "magnetic_order": "none"}, "structure": {"cell": {"a": 3.354, "c": 14.975}, "sites": [["Zr", "4f", "1/3", "2/3", 0.5828], ["In", "2c", "1/3", "2/3", 0.25], ["C", "2a", 0, 0, 0]], "relaxed_in": "r²SCAN+rVV10", "starting_structure": "a calculated one from the Materials Project", "before_relaxation": {"space_group": "P6_3/mmc", "cell": {"a": 3.363, "c": 15.034}, "sites": [["Zr", "4f", "1/3", "2/3", 0.5823], ["In", "2c", "1/3", "2/3", 0.25], ["C", "2a", 0, 0, 0]]}}, "notes_on_the_results": {"notes": ["Relaxed Zr₂InC: space group P6_3/mmc, 8 atoms in the primitive cell, 18.24 Å³ per atom, 7.04 g/cm³", "Neighbours: Zr has 3 C at 2.30 Å, 9 Zr (3 at 3.15 and 6 at 3.35 Å) and 3 In at 3.17 Å. In has 6 Zr at 3.17 Å and 6 In at 3.35 Å [anticuboctahedron]. C has 6 Zr at 2.30 Å [CZr₆ octahedron, angles 86 to 94°].", "Formation energy: −0.849 eV per atom, from ω-Zr (space group P6/mmm, lower in r²SCAN+rVV10 than its usual form), fcc In (space group Fm-3m) and graphite (space group P6_3/mmc).", "Magnetism: no moments. No lower state came from starting with parallel spins.", "Band gap (r²SCAN+rVV10): none, so it is a metal. The density of states at the Fermi level, averaged over about 0.1 eV, is 0.26 per eV per atom."]}, "run_times": {"this_calculation": ["r²SCAN+rVV10 single point, 5 runs (8 atoms): from 10 s (900 k-points) to 19 s (363 k-points, spin-polarised, light settings) on 4 vCPUs, summing to 70 s.", "r²SCAN+rVV10 relaxation (8 atoms, 363 k-points, 5 steps): 5 s on 16 vCPUs (AMD EPYC).", "r²SCAN+rVV10 single point with band energies (8 atoms, 432 k-points, bands at 150 k-points): 7 s on 16 vCPUs (AMD EPYC).", "Together these used 7.9 vCPU-minutes."]}}